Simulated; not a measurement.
{"formula": "Rb2Cu2ThTe4", "space_group": "C2/m", "property": "orbital make-up of the electronic states", "method": {"name": "r²SCAN+rVV10, with Löwdin's projections of the states", "program": "our DFT code", "known_error": "In our tests on 61 crystals, our DFT code and VASP agreed within 0.05 eV on a centre and 1 point on a share nine times in ten, but another choice of orbitals often changes a share by 10 to 60% of itself, and typically moves a centre by 0.1 eV, or by 0.3 for an early metal's d and 0.7 for a metal's p."}, "notes": ["Our DFT code projects the states on free atoms' orbitals, made orthogonal by Löwdin's method, and our own script averages over energy, so counts and shares are approximate.", "A shell's centre is the mean energy of the middle 80% of its filled states, over all its element's atoms, and its marks are the means around their 10% and 90% points. Its count includes its share of the bonds, so a formally empty shell has one too.", "Energies are from the valence-band top, and states are counted down to −12 eV, or −17 for Rb 4p, Th 6d, Te 5s and Te 5p. A shell may have gaps between its marks, so its centre is a mean and needn't be a level. Weight in a distant band can pull a mark far out, and the centre too.", "The shares of the highest filled and the lowest empty state are means over any states that are degenerate with them. Those within 0.3 eV can differ, since a flatter band nearby can outweigh that state.", "In reality the 5f states of Th are much changed by spin–orbit coupling and by correlation, which are left out, so their figures are only a rough guide.", "The rest of the states lies in shells that aren't named, such as most elements' outer s, or in no orbital, as between the atoms. Most metals' empty p shells aren't projected on, so their neighbours' counts and shares take in part of that weight.", "The d shell of Th is wide enough to take in part of the neighbours' states, so its weight in the filled states can be too high.", "The f shell of Th is empty in the free atom, so its count is mixed in from other states, and its weight in the filled states depends much on the projection.", "r²SCAN puts the empty f levels of Th too low, so their share of the lowest empty states can be too high.", "These states are calculated without spin–orbit coupling, which would split Rb 4p, Te 5p, Th 5f and Th 6d.", "The remaining notes are on the crystal's structure and ground state.", "r²SCAN+rVV10 puts Cu's and Ag's filled d levels too high, so such a compound's gap is typically 0.6 to 1.1 eV too narrow, and can close."], "values": {"filled_shells": {"Rb 4p": {"electrons_per_atom": 6.0, "centre_eV": -11.95, "lower_mark_eV": -12.2, "upper_mark_eV": -11.5}, "Cu 3d": {"electrons_per_atom": 9.8, "centre_eV": -2.15, "lower_mark_eV": -3.2, "upper_mark_eV": -1.0}, "Th 6d": {"electrons_per_atom": 2.5, "centre_eV": null, "lower_mark_eV": null, "upper_mark_eV": -1.3}, "Th 5f": {"electrons_per_atom": 0.6, "centre_eV": -1.64, "lower_mark_eV": -4.2, "upper_mark_eV": -0.5}, "Te 5s": {"electrons_per_atom": 1.7, "centre_eV": -11.04, "lower_mark_eV": -11.9, "upper_mark_eV": -9.3}, "Te 5p": {"electrons_per_atom": 4.8, "centre_eV": -2.69, "lower_mark_eV": -4.3, "upper_mark_eV": -0.9}}, "shares_within_0.3_eV_of_the_valence_band_top_percent": {"Te 5p": 54, "Cu 3d": 35, "Th 5f": 5, "Th 6d": 4, "the rest": 3}, "shares_within_0.3_eV_of_the_conduction_band_bottom_percent": {"Th 6d": 71, "Te 5p": 10, "Th 5f": 5, "Cu 3d": 2, "the rest": 11}, "shares_of_the_highest_filled_state_percent": {"Te 5p": 58, "Cu 3d": 33, "Th 5f": 7, "the rest": 2}, "shares_of_the_lowest_empty_state_percent": {"Th 6d": 78, "Te 5p": 8, "Cu 3d": 1, "the rest": 12}}, "structure": {"cell": {"a": 16.077, "b": 4.415, "c": 8.565, "beta": 109.03}, "sites": [["Rb", "4i", 0.1383, 0, 0.5613], ["Cu", "4i", 0.3244, 0, 0.0113], ["Th", "2a", 0, 0, 0], ["Te", "4i", 0.2029, 0, 0.1708], ["Te", "4i", 0.4788, 0, 0.2436]], "relaxed_in": "r²SCAN+rVV10", "starting_structure": "a calculated one from the Alexandria database"}, "ground_state": {"method": "r²SCAN+rVV10", "program": "our DFT code", "energy_above_hull_meV_per_atom": 2, "magnetic_order": "none"}, "notes_on_the_results": {"notes": ["Part of Th 6d lies far down, among the s bands, which pull its lower mark down to −9.8 eV, and can pull its centre too, which comes out at −3.49 eV, so neither is given as a value.", "The highest energy at which Rb 4p holds most of the states is −11.66 eV, with no empty range between that and the next filled states."]}, "run_times": {"this_property": ["Our DFT code, r²SCAN+rVV10 single point with density of states (9 atoms, 196 k-points, 1,183-point k-mesh for the density of states): 75 s on 16 vCPUs (Intel Xeon)."]}}